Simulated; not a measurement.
{"formula": "C6H4F2", "space_group": "P2_1/c", "property": "spin–orbit splittings at the band edges", "method": {"name": "r²SCAN with spin–orbit coupling", "program": "dft", "known_error": "In our tests on 11 semiconductors with no atom heavier than tellurium, r²SCAN's split-off energies were typically 5% under the measured ones (in Carrier and Wei, arXiv:cond-mat/0403409), while its gaps are usually too narrow, and its spin splittings have had only one test against measurement (Sakano et al., arXiv:1205.3005)."}, "notes": ["The bands, and so the gap, were made self-consistent with spin–orbit coupling, with no atom moved.", "The crystal has an inversion, which with time reversal keeps every level twofold, so no band's spins are split.", "Coordinates of k are in the reciprocal axes of the conventional cell.", "The remaining notes are on the crystal's structure and ground state.", "In a crystal of molecules, the gap in r²SCAN+rVV10 was typically 35 to 45% narrower than by G₀W₀ in our tests."], "structure": {"cell": {"a": 5.744, "b": 6.085, "c": 6.877, "beta": 100.75}, "sites": [["C", "4e", 0.0612, 0.204, 0.0896], ["C", "4e", 0.1659, 0.66, 0.5108], ["C", "4e", 0.2314, 0.0398, 0.1005], ["H", "4e", 0.1043, 0.1367, 0.6569], ["H", "4e", 0.4104, 0.0654, 0.1799], ["F", "4e", 0.3314, 0.6792, 0.0245]], "relaxed_in": "r²SCAN+rVV10", "starting_structure": "a measured one from the Crystallography Open Database"}, "values": {"r²SCAN_gap_without_the_coupling_eV": 4.19, "r²SCAN_gap_with_the_coupling_eV": 4.19, "valence_top_at": "zone-boundary point k = (0.5, 0, 0)", "conduction_bottom_at": "zone-boundary point k = (0.5, 0.5, −0.5)", "valence_spin_splitting_meV": 0, "valence_spin_splitting_coefficient_α_eV_Å": 0, "conduction_spin_splitting_meV": 0, "conduction_spin_splitting_coefficient_α_eV_Å": 0}, "ground_state": {"method": "r²SCAN+rVV10", "program": "dft", "energy_above_hull_meV_per_atom": 253, "magnetic_order": "none"}, "notes_on_the_results": {"notes": ["Without the coupling, neither edge is a threefold level that lies clear of the other bands, so no split-off energy is given.", "The remaining notes are on the crystal's structure and ground state.", "Its volume ends 12% smaller and its cell's b ends 7% shorter than in the measured structure from which it began. The calculation leaves out thermal and zero-point expansion."]}, "run_times": {"this_property": ["r²SCAN single point (24 atoms, 40 k-points): 8 s on 4 vCPUs (AMD EPYC).", "r²SCAN single point (24 atoms, 160 k-points): 7 s on 16 vCPUs (AMD EPYC).", "r²SCAN single point with band energies, 2 runs (24 atoms, 40 k-points): 6 s (bands at 50 k-points) and 7 s (bands at 103 k-points) on 16 vCPUs (AMD EPYC).", "r²SCAN+SOC single point with band energies (24 atoms, 40 k-points, with a search for the band edges over many further k-points): 10 s on 16 vCPUs (AMD EPYC).", "Together these used 8.5 vCPU-minutes."]}}